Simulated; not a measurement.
{"formula": "C15H14O4S", "space_group": "P-1", "property": "effective masses", "method": {"name": "r²SCAN+rVV10 without spin–orbit coupling or phonons, as the bare bands' conductivity masses, averaged over each edge's carriers at 300 K", "program": "The DFT code and BoltzTraP2 26.3.1"}, "notes": ["A carrier's mass is the harmonic mean over directions.", "The distance to the next band is the least at one k-point, among the states within 0.1 eV of the edge.", "A density-of-states mass gives the effective density of states at 300 K, and can lie under the conductivity mass where a band isn't parabolic.", "Values are capped at 50 mₑ. A heavier mass is only rough, and the interpolation's noise can make it far too light.", "Coordinates of k are in the reciprocal axes of the conventional cell.", "The remaining notes are on the crystal's structure and ground state.", "In a crystal of molecules, the gap in r²SCAN+rVV10 was typically 35 to 45% narrower than by G₀W₀ in our tests."], "values": {"electron_mass_mₑ": 25, "electron_masses_by_direction_mₑ": {"at 8° from a": 13, "at 18° from [101]": 30, "at 11° from the normal to the ac plane": "over 50"}, "electron_density_of_states_mass_mₑ": 10, "effective_density_of_conduction_states_at_300_K_per_cm3": 7.9e+20, "conduction_bottom_at": "zone-boundary point k = (0.5, 0, −0.5)", "distance_to_the_next_conduction_band_eV": 0.38, "hole_mass_mₑ": 3.8, "hole_masses_by_direction_mₑ": {"along a": 1.3, "at 5° from b": "over 50", "at 4° from the normal to the ab plane": "over 50"}, "hole_density_of_states_mass_mₑ": 7.0, "effective_density_of_valence_states_at_300_K_per_cm3": 4.6e+20, "valence_top_at": "zone-boundary point k = (0, 0.5, −0.5)", "distance_to_the_next_valence_band_eV": 0.64}, "structure": {"cell": {"a": 6.921, "b": 9.268, "c": 10.651, "alpha": 101.25, "beta": 105.91, "gamma": 93.4}, "sites": [["C", "2i", 0.0466, 0.1767, 0.3966], ["C", "2i", 0.0478, 0.0827, 0.6952], ["C", "2i", 0.1026, 0.0367, 0.3593], ["C", "2i", 0.1552, 0.8001, 0.6201], ["C", "2i", 0.2223, 0.442, 0.3533], ["C", "2i", 0.2501, 0.0615, 0.7128], ["C", "2i", 0.2393, 0.9205, -0.0094], ["C", "2i", 0.2554, 0.4632, 0.8989], ["C", "2i", 0.2548, 0.6164, 0.9271], ["C", "2i", 0.2597, 0.3834, 0.9961], ["C", "2i", 0.2586, 0.6904, 0.0554], ["C", "2i", 0.2648, 0.4576, 0.125], ["C", "2i", 0.2639, 0.3678, 0.2251], ["C", "2i", 0.2658, 0.6108, 0.1547], ["C", "2i", 0.3041, 0.9206, 0.676], ["H", "2i", 0.0066, 0.1927, 0.7239], ["H", "2i", 0.0729, 0.4811, 0.3341], ["H", "2i", 0.0971, 0.8841, 0.9105], ["H", "2i", 0.1951, 0.6899, 0.5897], ["H", "2i", 0.2605, 0.0222, 0.3737], ["H", "2i", 0.2533, 0.4082, 0.7989], ["H", "2i", 0.2434, 0.0353, 0.0399], ["H", "2i", 0.2532, 0.6766, 0.8494], ["H", "2i", 0.258, 0.2642, 0.9747], ["H", "2i", 0.273, 0.6716, 0.2541], ["H", "2i", 0.3335, 0.539, 0.4073], ["H", "2i", 0.3672, 0.1552, 0.7548], ["H", "2i", 0.366, 0.9079, 0.9483], ["H", "2i", 0.4612, 0.9032, 0.6903], ["O", "2i", 0.1814, 0.4194, 0.5819], ["O", "2i", 0.2552, 0.8382, 0.0925], ["O", "2i", 0.2898, 0.2372, 0.2048], ["O", "2i", 0.4324, 0.2753, 0.502], ["S", "2i", 0.2362, 0.3287, 0.4725]], "relaxed_in": "r²SCAN+rVV10", "starting_structure": "a measured one from the Crystallography Open Database"}, "ground_state": {"method": "r²SCAN+rVV10", "program": "dft", "energy_above_hull_meV_per_atom": 228, "magnetic_order": "none"}, "notes_on_the_results": {"notes": ["Electrons, whose edge lies at the zone-boundary point k = (0.5, 0, −0.5): 13.0 mₑ at 8° from a, 30.0 at 18° from [101] and 84 at 11° from the normal to the ac plane, with a harmonic mean of 24.6. Their density-of-states mass, with all bands and valleys, is 10.0 mₑ. At the edge's own wavevector, the next band lies 0.59 eV higher. Among the states within 0.1 eV of the edge, that vertical distance falls to about 0.38 eV.", "Holes, whose edge lies at the zone-boundary point k = (0, 0.5, −0.5): 1.29 mₑ along a, 180 at 5° from b and 2100 at 4° from the normal to the ab plane, with a harmonic mean of 3.85. Their density-of-states mass, with all bands and valleys, is 6.99 mₑ. At the edge's own wavevector, the next band lies 0.85 eV lower. Among the states within 0.1 eV of the edge, that vertical distance falls to about 0.64 eV.", "The remaining notes are on the crystal's structure and ground state.", "Its volume ends 8% smaller than in the measured structure from which it began. The calculation leaves out thermal and zero-point expansion."], "on_the_method": {"known_error": "We have no test on crystals of molecules or on bands as narrow as its electrons' and holes', whose masses depend strongly on the functional, and whose real carriers often hop as small polarons."}}, "run_times": {"this_property": ["r²SCAN+rVV10 single point with band energies, 4 runs (68 atoms, 16 k-points): from 12 s (bands at 50 k-points) to 1.8 min (bands at 301 k-points) on 16 vCPUs, summing to 3.6 min.", "BoltzTraP2, band interpolation and Boltzmann transport (68 atoms, 4 bands, 311 irreducible k-points): 2 s on 4 vCPUs (Intel Xeon).", "Together these used 58 vCPU-minutes."]}}